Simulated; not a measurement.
{"formula": "Ni2VSe4", "space_group": "P-42m", "property": "electric field gradients and quadrupole couplings", "method": {"name": "r²SCAN+rVV10", "program": "our DFT code", "known_error": "In our tests on 74 crystals, none a known magnet or with a U, 83 quadrupole couplings lay typically 10% from the measured ones, but small ones can be far off, and in four salts with nearly degenerate d orbitals Fe's Mössbauer splittings were mostly 1.6 to 3 times too large."}, "notes": ["The gradients are for atoms at rest. Vzz is the tensor's principal value of largest size. A coupling is the size of eQVzz/h, for the isotope's tabulated quadrupole moment Q (Stone, IAEA, INDC(NDS)-0833, 2021).", "The gradient at Ni is less sure than the known error says. In our repeats of gradients over 0.3 × 10²¹ V/m² that passed our other checks, our DFT code's and VASP's sizes differed by over a quarter at 17 of 48 sites of Ni and 12 of 44 of Ir, against 4% of all others.", "The gradients are those of the magnetic state, whose order, uneven filling of the orbitals or slight distortion can give a site a gradient or an asymmetry that the structure's symmetry forbids. Where it makes a site's atoms differ, the largest is given. An NQR line leaves out the hyperfine field of that order, which would split it.", "The remaining notes are on the crystal's structure and ground state.", "r²SCAN+rVV10 can give a metal moments that are too large, or that the real one lacks, and can choose the wrong order."], "caution": "Some of these results are doubtful; see the notes after them.", "structure": {"cell": {"a": 5.427, "c": 5.314}, "sites": [["Ni", "2e", 0.5, 0, 0], ["V", "1a", 0, 0, 0], ["Se", "4n", 0.2458, 0.2458, 0.2496]], "relaxed_in": "r²SCAN+rVV10", "starting_structure": "a calculated one from the Alexandria database"}, "values": {"sites": {"Ni": {"Vzz_1e21_V_per_m2": 4.17, "asymmetry": 0.02, "isotope": "61Ni", "quadrupole_coupling_size_MHz": 16.3, "highest_NQR_line_MHz": 8.16}, "V": {"Vzz_1e21_V_per_m2": 1.3, "asymmetry": 0.0, "Vzz_axis": "along c", "isotope": "51V", "quadrupole_coupling_size_MHz": 1.64, "highest_NQR_line_MHz": 0.352}, "Se": {"Vzz_1e21_V_per_m2": -12.0, "asymmetry": 0.41}}}, "ground_state": {"method": "r²SCAN+rVV10", "program": "our DFT code", "energy_above_hull_meV_per_atom": 105, "magnetic_order": "antiferromagnetic"}, "notes_on_the_results": {"notes": ["By Löwdin's projections, V's d orbitals hold 3.94 electrons, and dxy + dx²−y² − (dxz + dyz)/2 − dz² is 0.00, with z along the axis of Vzz. These counts move charge from anions to cations, so they compare only between sites with like neighbours, and to about 0.03 electron. A positive imbalance makes Vzz more positive, but uneven p orbitals, which aren't counted, often outweigh it.", "At Ni and Se, a coarser mesh of k-points may change the gradient by up to a quarter, or by 0.04 × 10²¹ V/m² where it is small.", "The remaining notes are on the crystal's structure and ground state.", "The ground state's bands, in r²SCAN+rVV10, touch or overlap only slightly, and that functional can close a real gap."]}, "run_times": {"this_property": ["Our DFT code, r²SCAN+rVV10 single point with electric field gradients, 2 runs (14 atoms, spin-polarised): 60 s (576 k-points) and 69 s (294 k-points) on 16 vCPUs.", "Our DFT code, r²SCAN+rVV10 single point (14 atoms, 294 k-points, spin-polarised): 52 s on 16 vCPUs (AMD EPYC).", "Together these used 48 vCPU-minutes."]}}